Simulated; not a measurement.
{"material": "P-6m2 NbN(10-12) on Pm-3m ErMg(100)", "family": "joints between two conductors", "design": {"substrate": "ErMg", "film": "NbN P-6m2", "fit": 1}, "method": "One abrupt interface between two stoichiometric slabs in vacuum, at 0 K, with the film strained to the substrate. Indices are on the axes of each space group's standard setting. Each crystal was relaxed beforehand in r²SCAN+rVV10 in VASP. The learned potential PET-MAD ranked its faces and endings, and with D3 chose the arrangement, and but for magnetic metals and some other magnets set the film's thinning and inner displacements and each slab's far face, which DFT holds as they are. r²SCAN+rVV10 in our DFT code (PAW, 480 eV, dipole correction) relaxed up to 6 Å on each side of the interface, and the same atoms of each slab alone, for up to three pairs of endings. The values are those of the pair with the highest work of separation less the cost of its two cuts, which is the potential's less what the bare slabs gain in DFT.", "check_against_measurements": {"summary": "The works were compared with published values for 30 pairs. The 6 pairs of solid elements, whose values rest on estimated surface energies, were 0.27 J/m² off (root mean square), but the 24 of a metal on a carbide, nitride or boride, mostly measured as liquid drops and then raised by 28% (the median by which the solid metals' calculated surface energies exceed their liquids' measured surface tensions), were 1.3 J/m² too high on average, and their differences hardly beat predicting none (1.15 against 1.26 J/m²). The work functions of 41 faces, nearly all of elements, were 0.31 eV off, and 0.11 eV too low on average. Works between other compounds, and the distance, are unchecked. About a fifth of the library was added after this comparison: most of its magnets, ordered alloys and semimetals, every crystal of over 24 atoms, and those with Pr, Nd or a noble gas.", "properties": {"work of separation": {"bar": "missed, with an error in a change of 1.18 J/m², against a bar of 0.45 and 1.44 for predicting no change", "least_change_taken_as_resolved": "1.45 J/m²"}, "contact potential": {"bar": "missed, with an error in a change of 0.41 eV, against a bar of 0.30 and 0.82 for predicting no change", "least_change_taken_as_resolved": "0.45 eV"}}}, "known_limit": "Where our DFT code holds a lanthanide's 4f shell in the core, it uses pslibrary's PAW files with an added f projector. That projector was set by agreement with VASP, so a repeat in VASP isn't wholly independent.", "warnings": ["The 4f electrons of Er are held in the core, as for a trivalent atom, by pslibrary's PAW files with an added f projector that was set by agreement with VASP.", "Nothing tests how far the two crystals would react in time, or whether this interface could be grown. Other faces, endings or oxygen contents can give very different values."], "caution": "Some of these results are doubtful; see the notes after them.", "substrate": {"formula": "ErMg", "space_group": "Pm-3m", "lattice_lengths_A": [3.749, 3.749, 3.749], "face": "(100)", "cells_in_the_ending": 1, "outer_planes_before_relaxing": "Er, Mg at 1.9 Å", "on_the_relaxed_bare_face": "each element's outermost atom lies at a depth of 0.0 Å for Er and 1.8 Å for Mg", "bare_work_function_eV": 3.09}, "film": {"formula": "NbN", "space_group": "P-6m2", "lattice_lengths_A": [2.948, 2.948, 2.873], "face": "(10-12)", "cells_in_the_ending": 1, "outer_planes_before_relaxing": "N, Nb at 0.4 Å, N at 1.3 Å, Nb at 1.7 Å", "on_the_relaxed_bare_face": "each element's outermost atom lies at a depth of 0.0 Å for N and 0.3 Å for Nb", "note": "The lattice lengths are the unstrained crystal's, and the bare levels the strained film's.", "bare_work_function_eV": 4.04}, "fit": "4 cells of NbN(10-12) on 5 of ErMg(100), with [14-5-3] along [012], in 70.3 Å² and 120 atoms; the film is strained by +1.2% and +0.5% in the plane and −0.3% along its normal", "values": {"work_of_separation_J_per_m2": 4.06, "shortest_distance_across_A": 2.18, "contact_potential_eV": 0.95}, "standard_errors": {}, "definitions": {"work_of_separation_J_per_m2": "The energy to part the interface into two relaxed slabs, with the film still strained.", "shortest_distance_across_A": "The shortest distance between an atom of the substrate and one of the film.", "contact_potential_eV": "The film's work function less the substrate's, on the bare faces that join."}, "search": ["the learned potential PET-MAD, with D3's dispersion, relaxed 32 placings of 4 pairs of endings, and has a work of separation of 4.14 J/m² for this one", "ErMg ends, before relaxing and in one cell of its face, in Er, Mg at 1.9 Å", "NbN ends, before relaxing and in one cell of its face, in N, Nb at 0.4 Å, N at 1.3 Å, Nb at 1.7 Å", "the potential has no spin, and was given Y in place of Er"], "other_endings": ["in the same DFT with NbN ending in Nb, N at 0.8 Å, Nb at 1.3 Å, N at 2.1 Å, which ranks 0.92 J/m² behind: contact potential +0.96 eV and work of separation 2.96 J/m², with a bare work function of 4.04 eV for NbN and N–Er nearest across (its joined cell's furthest atom, of Er, moved 1.58 Å; less sure, for a rearranged joined cell)", "in the same DFT with ErMg ending in Mg, Er at 1.9 Å, which ranks 1.21 J/m² behind: contact potential +0.46 eV and work of separation 2.90 J/m², with a bare work function of 3.58 eV for ErMg and N–Mg nearest across (its joined cell's furthest atom, of Er, moved 2.20 Å; less sure, for a rearranged joined cell)"], "bonding": "shortest distance across 2.18 Å (N–Er, the film's atom first); contacts within 1.17 times their covalent radii and 0.7 Å of both atoms' shortest: N–Er 18.5 per nm² at 2.18–2.74 Å, Nb–Er 2.8 per nm² at 2.61–2.84 Å, Nb–Mg 1.4 per nm² at 3.53 Å", "structure": {"cell_A": [[3.749, 7.497, 0.0], [-7.497, 3.749, 0.0], [0.0, 0.0, 40.32]], "symbols": "Mg Er Mg Er Mg Er Mg Er Mg Er Mg Er Mg Er Mg Er Mg Er Mg Er Mg Er Mg Er Mg Er Mg Er Mg Er Mg Er Mg Er Mg Er Mg Er Mg Er Nb N Nb N Nb N Nb N Nb N Nb N Nb N Nb N Nb N Nb N Nb N Nb N Nb N Nb N Nb N Nb N Nb N Nb N Nb N Nb N Nb N Nb N Nb N Nb N Nb N Nb N Nb N Nb N Nb N Nb N Nb N Nb N Nb N Nb N Nb N Nb N Nb N Nb N Nb N Nb N", "substrate_atoms": 40, "positions_from_the_learned_potential_A": [[-1.87, 5.62, 6.81], [-3.75, 3.75, 8.8], [-1.87, 5.62, 10.74], [-3.75, 3.75, 12.64], [-1.87, 5.62, 14.52], [-3.71, 3.84, 16.51], [-1.74, 5.91, 18.49], [-3.53, 4.45, 20.83], [-1.87, 9.37, 6.81], [-3.75, 7.5, 8.8], [-1.87, 9.37, 10.74], [-3.75, 7.5, 12.64], [-1.87, 9.37, 14.52], [-3.8, 7.61, 16.64], [-1.41, 9.16, 18.74], [-4.28, 7.58, 20.79], [-5.62, 5.62, 6.81], [3.75, 7.5, 8.8], [-5.62, 5.62, 10.74], [0.0, 0.0, 12.64], [-5.62, 5.62, 14.52], [-3.68, 11.13, 16.5], [-5.57, 5.53, 18.47], [-3.61, 10.88, 20.25], [1.87, 5.62, 6.81], [-0.0, 3.75, 8.8], [1.88, 5.62, 10.74], [-0.0, 3.75, 12.64], [1.87, 5.62, 14.52], [0.01, 3.75, 16.43], [1.35, 5.82, 18.7], [-0.38, 3.21, 20.04], [-1.87, 1.87, 6.81], [-0.0, 7.5, 8.8], [-1.87, 1.87, 10.74], [-0.0, 7.5, 12.64], [-1.87, 1.87, 14.52], [-0.06, 7.46, 16.26], [-1.97, 1.68, 17.99], [1.0, 8.72, 20.94], [-1.85, 2.07, 33.51], [0.02, 8.93, 33.04], [0.08, 4.26, 32.4], [-1.11, 0.74, 31.87], [-2.97, 1.69, 31.05], [0.54, 2.86, 30.67], [-1.29, 3.81, 29.84], [1.28, 7.79, 29.38], [-0.58, 8.73, 28.57], [-0.8, 2.41, 28.16], [-2.65, 3.35, 27.32], [-0.06, 7.34, 26.91], [-0.05, 2.65, 26.08], [-2.13, 1.96, 25.66], [-4.0, 2.89, 24.8], [0.48, 1.27, 24.42], [-1.35, 2.23, 23.52], [0.26, 8.98, 23.19], [-1.58, 9.91, 22.37], [-0.68, 0.98, 21.89], [2.84, 6.75, 33.51], [0.95, 6.12, 33.04], [-6.48, 5.2, 32.4], [-3.92, 9.18, 31.87], [1.72, 6.37, 31.05], [-6.02, 3.79, 30.67], [-0.36, 0.99, 29.84], [2.21, 4.97, 29.38], [0.36, 5.92, 28.57], [-3.61, 10.84, 28.16], [2.03, 8.04, 27.32], [0.87, 4.53, 26.91], [-6.62, 3.59, 26.07], [2.55, 6.66, 25.65], [0.69, 7.59, 24.8], [-2.34, 9.71, 24.45], [3.29, 6.92, 23.48], [1.16, 6.22, 23.24], [-0.77, 7.03, 22.36], [-3.54, 9.32, 21.98], [-3.72, 7.69, 33.51], [-5.61, 7.06, 33.04], [-1.79, 9.89, 32.4], [-2.98, 6.37, 31.87], [-4.84, 7.31, 31.05], [-1.33, 8.48, 30.67], [-3.17, 9.43, 29.84], [-4.35, 5.91, 29.38], [1.29, 3.11, 28.57], [-2.67, 8.03, 28.16], [-4.53, 8.97, 27.32], [-5.69, 5.46, 26.9], [-1.92, 8.28, 26.08], [-4.01, 7.59, 25.67], [1.63, 4.79, 24.83], [-1.41, 6.89, 24.44], [-3.26, 7.84, 23.58], [-5.32, 7.17, 23.19], [0.34, 4.4, 22.46], [-2.7, 6.42, 22.0], [-2.78, 4.88, 33.51], [-4.67, 4.24, 33.04], [-0.86, 7.08, 32.4], [-2.05, 3.56, 31.87], [-3.91, 4.5, 31.05], [-0.4, 5.67, 30.67], [-2.23, 6.62, 29.84], [-3.41, 3.1, 29.38], [-5.27, 4.04, 28.57], [-1.73, 5.22, 28.16], [-3.59, 6.16, 27.32], [-4.75, 2.65, 26.91], [-0.99, 5.47, 26.09], [-3.08, 4.76, 25.67], [-4.93, 5.71, 24.8], [-0.46, 4.07, 24.46], [-2.33, 4.99, 23.56], [-4.41, 4.3, 23.16], [-6.21, 5.33, 22.36], [-1.66, 3.67, 21.96]], "relaxed_positions_A": [[-1.87, 5.62, 6.81], [-3.75, 3.75, 8.8], [-1.87, 5.62, 10.74], [-3.75, 3.75, 12.64], [-1.87, 5.62, 14.52], [-3.69, 3.86, 16.47], [-1.66, 5.93, 18.43], [-3.58, 4.5, 20.64], [-1.87, 9.37, 6.81], [-3.75, 7.5, 8.8], [-1.87, 9.37, 10.74], [-3.75, 7.5, 12.64], [-1.87, 9.37, 14.52], [-3.76, 7.6, 16.52], [-1.3, 9.17, 18.73], [-4.29, 7.73, 20.5], [-5.62, 5.62, 6.81], [3.75, 7.5, 8.8], [-5.62, 5.62, 10.74], [0.0, 0.0, 12.64], [-5.62, 5.62, 14.52], [-3.64, 11.15, 16.38], [-5.59, 5.68, 18.31], [-3.54, 10.99, 20.02], [1.87, 5.62, 6.81], [-0.0, 3.75, 8.8], [1.88, 5.62, 10.74], [0.0, 3.75, 12.64], [1.87, 5.62, 14.52], [-0.02, 3.69, 16.29], [1.45, 5.68, 18.4], [-0.56, 3.0, 19.98], [-1.87, 1.87, 6.81], [-0.0, 7.5, 8.8], [-1.87, 1.87, 10.74], [0.0, 7.5, 12.64], [-1.87, 1.87, 14.52], [-0.08, 7.47, 16.1], [-2.03, 1.58, 17.89], [1.05, 8.14, 20.81], [-1.92, 2.24, 33.25], [-0.06, 9.1, 32.78], [0.0, 4.44, 32.14], [-1.18, 0.92, 31.61], [-3.04, 1.86, 30.79], [0.47, 3.03, 30.41], [-1.37, 3.98, 29.58], [1.2, 7.96, 29.12], [-0.66, 8.9, 28.31], [-0.87, 2.58, 27.9], [-2.73, 3.53, 27.06], [-0.14, 7.51, 26.64], [-0.13, 2.83, 25.81], [-2.21, 2.13, 25.39], [-4.07, 3.05, 24.56], [0.42, 1.45, 24.15], [-1.44, 2.4, 23.24], [0.2, 9.12, 22.91], [-1.64, 9.99, 22.14], [-0.72, 1.14, 21.61], [2.76, 6.93, 33.25], [0.88, 6.29, 32.78], [-6.56, 5.38, 32.14], [-4.0, 9.35, 31.61], [1.64, 6.54, 30.79], [-6.09, 3.97, 30.41], [-0.43, 1.17, 29.58], [2.14, 5.15, 29.12], [0.28, 6.09, 28.31], [-3.68, 11.02, 27.9], [1.96, 8.21, 27.06], [0.79, 4.7, 26.65], [-6.69, 3.77, 25.81], [2.48, 6.84, 25.39], [0.6, 7.76, 24.54], [-2.43, 9.88, 24.16], [3.23, 7.08, 23.23], [1.11, 6.44, 22.95], [-0.98, 7.18, 22.14], [-3.62, 9.45, 21.73], [-3.8, 7.87, 33.25], [-5.68, 7.23, 32.78], [-1.87, 10.06, 32.14], [-3.06, 6.54, 31.61], [-4.92, 7.48, 30.79], [-1.41, 8.65, 30.41], [-3.24, 9.6, 29.58], [-4.42, 6.09, 29.12], [1.22, 3.28, 28.31], [-2.75, 8.2, 27.9], [-4.6, 9.15, 27.06], [-5.77, 5.63, 26.65], [-2.01, 8.46, 25.82], [-4.1, 7.76, 25.42], [1.55, 4.98, 24.58], [-1.52, 7.05, 24.18], [-3.39, 8.01, 23.34], [-5.44, 7.36, 22.97], [0.24, 4.63, 22.17], [-2.89, 6.54, 21.77], [-2.86, 5.05, 33.25], [-4.74, 4.42, 32.78], [-0.93, 7.25, 32.14], [-2.12, 3.73, 31.61], [-3.98, 4.67, 30.79], [-0.47, 5.84, 30.41], [-2.31, 6.79, 29.58], [-3.48, 3.27, 29.12], [-5.34, 4.22, 28.31], [-1.81, 5.39, 27.9], [-3.67, 6.34, 27.06], [-4.83, 2.82, 26.64], [-1.06, 5.64, 25.82], [-3.16, 4.93, 25.42], [-5.02, 5.88, 24.58], [-0.53, 4.25, 24.17], [-2.44, 5.15, 23.34], [-4.48, 4.44, 22.92], [-6.28, 5.51, 22.14], [-1.71, 3.9, 21.72]], "largest_force_eV_per_A": 0.07}, "notes_on_the_results": {"warnings": ["The joined cell has rearranged, moving an atom of Er in ErMg by 1.4 Å, and another search could end elsewhere.", "In the joined cell, through much of the slab of ErMg, some distances between neighbours have changed by about 0.4 Å beyond any strain, so it may no longer have the structure that is named."]}, "run_times": ["structure search with the learned potential PET-MAD and D3 (120 atoms): 214 s on 16 vCPUs (AMD EPYC).", "r²SCAN+rVV10 relaxation of a slab in our DFT code, 7 runs (40 to 120 atoms): 28 to 542 s each on 16 vCPUs (AMD EPYC, Intel Xeon).", "r²SCAN+rVV10 single point of a slab in our DFT code, 7 runs (40 to 120 atoms): 17 to 259 s each on 16 vCPUs (AMD EPYC)."]}